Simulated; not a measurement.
{"formula": "GdGeSbO6", "space_group": "P312", "property": "effective masses", "method": {"name": "r²SCAN without spin–orbit coupling or phonons, as the bare bands' conductivity masses, averaged over each edge's carriers at 300 K", "program": "The DFT code and BoltzTraP2 26.3.1", "known_error": "We have no test on magnets or on bands as narrow as its holes', whose masses depend strongly on the functional, and whose real carriers often hop as small polarons."}, "notes": ["A carrier's mass is the harmonic mean over directions.", "The distance to the next band is the least at one k-point, among the states within 0.1 eV of the edge.", "A density-of-states mass is that of one band with both spins which would hold as many carriers.", "The moments are held in their order, which a real crystal may have lost at 300 K. Another order, even of nearly the same energy, can halve or double a heavy mass.", "Coordinates of k are in the reciprocal axes of the conventional cell.", "The remaining notes are on the crystal's structure and ground state.", "The gap in r²SCAN is typically 20 to 30% too narrow, by our tests.", "r²SCAN can choose the wrong magnetic order, or give one to a crystal that really has none."], "caution": "The crystal's structure or ground state is in some doubt; see the notes after the results.", "structure": {"cell": {"a": 5.091, "c": 4.984}, "sites": [["Gd", "1a", 0, 0, 0], ["Ge", "1d", "1/3", "2/3", 0.5], ["Sb", "1f", "2/3", "1/3", 0.5], ["O", "6l", 0.0118, 0.3726, 0.2848]], "relaxed_in": "r²SCAN", "starting_structure": "a calculated one, made by putting other elements into a structure from the Materials Project or the Crystallography Open Database and relaxing it with the learned potential PET-OMat"}, "values": {"electron_mass_mₑ": 0.41, "electron_masses_by_direction_mₑ": {"in the ab plane": 0.39, "along c": 0.47}, "electron_density_of_states_mass_mₑ": 0.26, "effective_density_of_conduction_states_at_300_K_per_cm3": 3.3e+18, "conduction_bottom_at": "Γ", "distance_to_the_next_conduction_band_of_its_spin_eV": 2.49, "distance_to_the_conduction_bottom_of_the_other_spin_eV": 0.11, "hole_mass_mₑ": 4.3, "hole_masses_by_direction_mₑ": {"in the ab plane": 6.7, "along c": 2.5}, "hole_density_of_states_mass_mₑ": 11, "effective_density_of_valence_states_at_300_K_per_cm3": 9.7e+20, "valence_top_at": "near k = (0.24, 0.15, 0.02)", "distance_to_the_next_valence_band_of_its_spin_eV": 0.0, "distance_to_the_valence_top_of_the_other_spin_eV": 0.02}, "ground_state": {"method": "r²SCAN", "program": "dft", "energy_above_hull_meV_per_atom": 0, "magnetic_order": "ferromagnetic", "kind_of_order_is_decided_in_this_method": false}, "notes_on_the_results": {"notes": ["The remaining notes are on the crystal's structure and ground state.", "The magnetic order is undecided, since the lowest states are too close to rank with confidence.", "The gap depends on the order: in r²SCAN and on the same k-points, another state, with opposed spins and no net moment, has a gap that is 0.07 eV wider."]}, "run_times": {"this_property": ["r²SCAN single point with band energies, 5 runs (9 atoms, 8×8×8 k-mesh, spin-polarised): from 14 s (bands at 84 k-points) to 38 s (bands at 320 k-points) on 16 vCPUs (AMD EPYC), summing to 1.8 min.", "r²SCAN single point with band energies (9 atoms, 8×8×8 k-mesh, bands at 1 k-point, spin-polarised): 22 s on 4 vCPUs (Intel Xeon).", "BoltzTraP2, band interpolation and Boltzmann transport (9 atoms, 11 bands, 407 irreducible k-points): 16 s on 4 vCPUs (Intel Xeon).", "Together these used 31 vCPU-minutes."]}}